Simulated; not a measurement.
{"series": "Capture at the levels of Ta_Hf–H_i in Hf₀.₅Zr₀.₅O₂ in hafnia's polar orthorhombic form, with Hf and Zr in alternate (001) planes", "what_changes": "the charge", "about": "These values are gathered from the members' own records, and the series may have further members that aren't given here. A pair of members is compared in the methods that have both. The methods disagree on it if two put it in opposite orders, each by more than any stated margin, and it's otherwise too close to tell if one is within that margin. Signs are counted likewise. A percentage is null where the mean size is within the margin. Agreement between methods doesn't show that they're right.", "quantities": [{"quantity": "the level above the valence band, in eV", "methods_and_checks": ["DFT, in supercells of 120 to 224 sites, with the screened hybrid HSE06, r²SCAN with 1/ε∞ of exact exchange (DD-r²SCAN), the middle-range hybrid HISS and plain r²SCAN. Each has its own band edges and its own curves, along the line between the two charges' minima. A small v is a vacancy. HSE06's levels passed their lab check, missing 55 measured ones, mostly in Si, Ge and GaN, by 0.13 eV on average (10% of the gap), while HISS's and r²SCAN's failed it. HSE06's differences within a host missed by 0.14 eV, nearly their own mean size, its only three in oxides were about 0.4 eV too shallow, and no gate oxide or silicon nitride was checked."], "members": [{"member": "(+2/+1)", "note": "+1 is never the stable charge. Its own record has further notes.", "HSE06": 4.46, "DD-r²SCAN": 4.79, "HISS": 4.97, "r²SCAN": 3.74}, {"member": "(+1/0)", "note": "+1 is never the stable charge. Its own record has further notes.", "HSE06": 3.04, "DD-r²SCAN": 3.43, "HISS": 3.79, "r²SCAN": 2.15}, {"member": "(0/-1)", "note": "Its own record has further notes.", "HSE06": 4.81, "DD-r²SCAN": 5.14, "HISS": 5.36, "r²SCAN": 4.07}, {"member": "(-2/-3)", "HSE06": 5.15, "DD-r²SCAN": 5.51, "HISS": 5.82, "r²SCAN": 4.35}], "agreement": {"margin": 0.03, "all methods": {"on_each_member's_sign": {"agree": 4, "disagree": 0}, "on_each_pair's_order": {"agree": 6, "disagree": 0}}, "DD-r²SCAN against HSE06": {"on_each_member's_sign": {"agree": 4, "disagree": 0}, "on_each_pair's_order": {"agree": 6, "disagree": 0}, "mean_difference": 0.352, "mean_absolute_difference_as_percent_of_the_mean_size": 8.1, "mean_absolute_difference_in_changes_between_members_as_percent_of_their_mean_size": 3.1}, "HISS against HSE06": {"on_each_member's_sign": {"agree": 4, "disagree": 0}, "on_each_pair's_order": {"agree": 6, "disagree": 0}, "mean_difference": 0.62, "mean_absolute_difference_as_percent_of_the_mean_size": 14.2, "mean_absolute_difference_in_changes_between_members_as_percent_of_their_mean_size": 12.6}, "r²SCAN against HSE06": {"on_each_member's_sign": {"agree": 4, "disagree": 0}, "on_each_pair's_order": {"agree": 6, "disagree": 0}, "mean_difference": -0.787, "mean_absolute_difference_as_percent_of_the_mean_size": 18.0, "mean_absolute_difference_in_changes_between_members_as_percent_of_their_mean_size": 8.5}}}, {"quantity": "the mean of the two charges' relaxation energies, in eV", "methods_and_checks": ["DFT, in supercells of 120 to 224 sites, with the screened hybrid HSE06, r²SCAN with 1/ε∞ of exact exchange (DD-r²SCAN), the middle-range hybrid HISS and plain r²SCAN. Each has its own band edges and its own curves, along the line between the two charges' minima. A small v is a vacancy. These missed their lab check: 20 in HSE06, mostly in GaN, were too large by 0.17 eV on average (53% of their mean), as an offset and not a factor, though changes within a host were good to 28%."], "members": [{"member": "(+2/+1)", "note": "+1 is never the stable charge. Its own record has further notes. r²SCAN's rests on an extended curve.", "HSE06": 0.9, "DD-r²SCAN": 0.96, "HISS": 1.03, "r²SCAN": 0.76}, {"member": "(+1/0)", "note": "+1 is never the stable charge. Its own record has further notes. r²SCAN's rests on an extended curve.", "HSE06": 2.71, "DD-r²SCAN": 2.84, "HISS": 3.03, "r²SCAN": 2.44}, {"member": "(0/-1)", "note": "Its own record has further notes. r²SCAN's rests on an extended curve.", "HSE06": 0.86, "DD-r²SCAN": 0.91, "HISS": 0.97, "r²SCAN": 0.73}, {"member": "(-2/-3)", "note": "r²SCAN's rests on an extended curve.", "HSE06": 0.75, "DD-r²SCAN": 0.79, "HISS": 0.83, "r²SCAN": 0.66}], "agreement": {"margin": 0.03, "all methods": {"on_each_member's_sign": {"agree": 4, "disagree": 0}, "on_each_pair's_order": {"agree": 5, "disagree": 0}}, "DD-r²SCAN against HSE06": {"on_each_member's_sign": {"agree": 4, "disagree": 0}, "on_each_pair's_order": {"agree": 6, "disagree": 0}, "mean_difference": 0.07, "mean_absolute_difference_as_percent_of_the_mean_size": 5.4, "mean_absolute_difference_in_changes_between_members_as_percent_of_their_mean_size": 4.7}, "HISS against HSE06": {"on_each_member's_sign": {"agree": 4, "disagree": 0}, "on_each_pair's_order": {"agree": 6, "disagree": 0}, "mean_difference": 0.16, "mean_absolute_difference_as_percent_of_the_mean_size": 12.3, "mean_absolute_difference_in_changes_between_members_as_percent_of_their_mean_size": 12.5}, "r²SCAN against HSE06": {"on_each_member's_sign": {"agree": 4, "disagree": 0}, "on_each_pair's_order": {"agree": 5, "disagree": 0}, "mean_difference": -0.158, "mean_absolute_difference_as_percent_of_the_mean_size": 12.1, "mean_absolute_difference_in_changes_between_members_as_percent_of_their_mean_size": 9.3}}}, {"quantity": "the classical barrier to capturing an electron, in eV, where the level is in the gap and the curves give one under 2.5", "methods_and_checks": ["DFT, in supercells of 120 to 224 sites, with the screened hybrid HSE06, r²SCAN with 1/ε∞ of exact exchange (DD-r²SCAN), the middle-range hybrid HISS and plain r²SCAN. Each has its own band edges and its own curves, along the line between the two charges' minima. A small v is a vacancy. These missed their lab check: half of 16 in HSE06 were 0.12 to 2.3 eV where the measured activation energy is under 0.09, so a high one doesn't show that the real capture is slow."], "members": [{"member": "(+2/+1)", "note": "+1 is never the stable charge. Its own record has further notes. HSE06's, DD-r²SCAN's, HISS's and r²SCAN's rest on an extended curve.", "HSE06": 0.03, "HISS": 0.08, "r²SCAN": 0.0}, {"member": "(+1/0)", "note": "+1 is never the stable charge. Its own record has further notes. r²SCAN's rests on an extended curve.", "DD-r²SCAN": 0.06}, {"member": "(0/-1)", "note": "Its own record has further notes. DD-r²SCAN's, HISS's and r²SCAN's rest on an extended curve.", "HSE06": 0.0, "DD-r²SCAN": 0.03, "HISS": 0.01, "r²SCAN": 0.03}, {"member": "(-2/-3)", "note": "DD-r²SCAN's rests on an extended curve.", "HSE06": 0.02, "DD-r²SCAN": 0.0, "HISS": 0.01}]}]}